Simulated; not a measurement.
{"formula": "Ag5CuBr8", "space_group": "I-4", "property": "relaxed structure and formation energy", "method": {"name": "r²SCAN+rVV10", "program": "dft"}, "notes": ["The hull is built from a list of measured and predicted phases of these elements, in the same method. Most of those were relaxed by a learned potential and then loosely by DFT, which in a few left the potential's cell as it was.", "In our tests the cohesive energies of 22 transition metals missed by 0.4 eV per atom on average, and a compound carries its elements' errors in proportion.", "The states at the Fermi level are averaged over about 0.1 eV.", "A label such as Ag1 counts that element's sites, in the structure's order.", "The formation energy is relative to fcc Ag, fcc Cu and solid Br₂.", "Our list of phases has no other structure of this formula, so none was compared.", "r²SCAN binds monovalent Cu in halides too weakly against divalent Cu and the metal, by 0.3 to 0.5 eV for each Cu atom in our tests against measurement. So it makes the real CuCl, CuBr and CuI unstable, and halides with less Cu too stable.", "Without a U, r²SCAN+rVV10 can turn an insulating oxide or halide with moments into a metal.", "r²SCAN+rVV10 can give a metal moments that are too large, or that the real one lacks, and can choose the wrong order."], "structure": {"cell": {"a": 9.371, "c": 8.215}, "sites": [["Ag", "2a", 0, 0, 0], ["Ag", "8g", 0.2337, 0.2592, 0.6087], ["Cu", "2c", 0, 0.5, 0.25], ["Br", "8g", 0.034, 0.2602, 0.3539], ["Br", "8g", 0.0521, 0.2605, 0.8706]], "relaxed_in": "r²SCAN+rVV10", "before_relaxation": {"source": "a calculated one from the Alexandria database", "space_group": "I-4", "cell": {"a": 10.02, "c": 8.043}, "sites": [["Ag", "2a", 0, 0, 0], ["Ag", "8g", 0.2481, 0.2519, 0.6134], ["Cu", "2c", 0, 0.5, 0.25], ["Br", "8g", 0.0525, 0.2816, 0.3671], ["Br", "8g", 0.0676, 0.2393, 0.8628]]}}, "values": {"formation_energy_eV_per_atom": -0.38, "energy_above_hull_meV_per_atom": 38, "cohesive_energy_eV_per_atom": 2.65, "band_gap_eV": 0.0, "states_at_fermi_level_per_eV_per_atom": 0.67, "unenhanced_sommerfeld_coefficient_mJ_per_K2_per_mol_of_atoms": 1.57, "density_g_per_cm3": 5.72, "volume_Å3_per_atom": 25.77, "magnetic_order": "ferromagnetic", "kind_of_order_is_decided_in_this_method": true, "net_moment_μB_per_formula_unit": 1.66, "dimensions_of_bonding": 3, "is_polar": false, "nearest_neighbours_Å": {"Cu–Br": 2.42, "Ag–Br": 2.71}, "neighbours": {"Ag1": "4 Br at 2.71 Å [AgBr₄, with angles of 99 and 134°]", "Ag2": "6 Br at 2.74 to 2.97 Å [AgBr₆ octahedron, angles 78 to 100°]", "Cu": "4 Br at 2.42 Å [CuBr₄, with angles of 97 and 139°]", "Br1": "1 Cu at 2.42 Å and 3 Ag (1 at 2.78, 1 at 2.81 and 1 at 2.97 Å)", "Br2": "4 Ag at 2.71 to 2.81 Å"}, "shortest_distances_of_other_pairs_Å": {"Ag–Ag": 3.48, "Ag–Cu": 3.67}, "lowest_mixture_of_other_formulas": [{"formula": "Ag5Br6", "space_group": "C2/m", "share_of_atoms": 0.786, "formation_energy_eV_per_atom": -0.418, "structure_is_from": "Alexandria"}, {"formula": "CuBr2", "space_group": "C2/m", "share_of_atoms": 0.214, "formation_energy_eV_per_atom": -0.422, "structure_is_from": "the Materials Project"}], "energy_above_that_mixture_meV_per_atom": 38}, "notes_on_the_results": {"notes": ["DFT reaches this structure both by itself and after a learned potential has taken the relaxation's first steps. No distortion of lower symmetry was looked for, except any that an order of spins or orbitals brings, so the crystal may be unstable against one.", "Through its 4 Br, Ag1 shares edges with 4 Ag, and corners with 4 Ag (Ag–Br–Ag 115°). Through its 6 Br, Ag2 shares edges with 3 Ag and 1 Cu, and corners with 9 Ag (Ag–Br–Ag 115 to 143°) and 1 Cu. Through its 4 Br, Cu shares edges with 4 Ag, and corners with 4 Ag.", "Its Fermi level lies about 0.3 eV below a gap of about 1.9 eV, with 2 holes between them for every 14 atoms."], "on_the_method": {"known_error": "On compounds with a large volume per atom in our tests, it missed measured formation enthalpies by 0.06 eV per atom and volumes by 1.7% on average. Its competing phases and elements may have used any of our builds. Put on one zero, their energies agreed within 0.13 meV per atom in nine of ten, but about one magnetic run in fifty ended in another state."}}, "run_times": {"relaxation_and_ground_state": ["The learned potential PET-MAD, first guess at the structure, which DFT may not use (14 atoms): 12 s on 4 vCPUs (AMD EPYC).", "r²SCAN+rVV10 single point, 10 runs (14 atoms): from 15 s (45 k-points, light settings) to 58 s (45 k-points, spin-polarised, light settings) on 4 vCPUs (Intel Xeon), summing to 4.8 min.", "r²SCAN+rVV10 single point, 11 runs (spin-polarised): from 11 s (14 atoms, 4×4×4 k-mesh, light settings) to 3.6 min (28 atoms, 128 k-points) on 16 vCPUs (Intel Xeon), summing to 8.0 min.", "r²SCAN+rVV10 relaxation, 3 runs (14 atoms, spin-polarised): from 27 s (45 k-points, 7 steps) to 39 s (96 k-points, 7 steps) on 16 vCPUs (Intel Xeon), summing to 97 s.", "r²SCAN+rVV10 single point with band energies, 2 runs (14 atoms, 256 k-points, spin-polarised): 28 s (bands at 9 k-points) and 67 s (bands at 87 k-points) on 16 vCPUs.", "Together these used 3.3 vCPU-hours."]}}